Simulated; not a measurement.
{"formula": "Ni2RhGe", "space_group": "P4/mmm", "property": "electric field gradients and quadrupole couplings", "method": {"name": "r²SCAN", "program": "our DFT code", "known_error": "In our tests on 74 crystals, none a known magnet or with a U, 83 quadrupole couplings lay typically 10% from the measured ones, but small ones can be far off, and in four salts with nearly degenerate d orbitals Fe's Mössbauer splittings were mostly 1.6 to 3 times too large."}, "notes": ["The gradients are for atoms at rest. Vzz is the tensor's principal value of largest size. A coupling is the size of eQVzz/h, for the isotope's tabulated quadrupole moment Q (Stone, IAEA, INDC(NDS)-0833, 2021).", "The gradient at Ni is less sure than the known error says. In our repeats of gradients over 0.3 × 10²¹ V/m² that passed our other checks, our DFT code's and VASP's sizes differed by over a quarter at 17 of 48 sites of Ni and 12 of 44 of Ir, against 4% of all others.", "The gradients are those of the magnetic state, whose order, uneven filling of the orbitals or slight distortion can give a site a gradient or an asymmetry that the structure's symmetry forbids. Where it makes a site's atoms differ, the largest is given. An NQR line leaves out the hyperfine field of that order, which would split it.", "The remaining notes are on the crystal's structure and ground state.", "r²SCAN can give a metal moments that are too large, or that the real one lacks, and can choose the wrong order."], "caution": "Some of these results are doubtful; see the notes after them.", "values": {"sites": {"Ni": {"Vzz_1e21_V_per_m2": 2.18, "asymmetry": 0.98, "isotope": "61Ni", "quadrupole_coupling_size_MHz": 8.53, "highest_NQR_line_MHz": 4.9}, "Rh": {"Vzz_1e21_V_per_m2": -9.09, "asymmetry": 0.0}, "Ge": {"Vzz_1e21_V_per_m2": 4.16, "asymmetry": 0.0, "Vzz_axis": "along c", "isotope": "73Ge", "quadrupole_coupling_size_MHz": 19.7, "highest_NQR_line_MHz": 3.28}}}, "structure": {"cell": {"a": 3.6, "c": 3.739}, "sites": [["Ni", "2e", 0, 0.5, 0.5], ["Rh", "1a", 0, 0, 0], ["Ge", "1c", 0.5, 0.5, 0]], "relaxed_in": "r²SCAN", "starting_structure": "a calculated one from the Alexandria database"}, "ground_state": {"method": "r²SCAN", "program": "our DFT code", "energy_above_hull_meV_per_atom": 65, "magnetic_order": "ferromagnetic"}, "notes_on_the_results": {"notes": ["By Löwdin's projections, Ge's p orbital along the axis of Vzz holds 1.00 electrons, and the two across it 0.98 each on average. These counts move charge from anions to cations, so they compare only between sites with like neighbours, and to about 0.03 electron. In our tests an imbalance of under 0.2 electron followed the gradient poorly.", "At Ni and Rh, a coarser mesh of k-points may change the gradient by up to a quarter, or by 0.04 × 10²¹ V/m² where it is small.", "Where the asymmetry is near 1, Vzz's sign and axis say little."]}, "run_times": {"this_property": ["Our DFT code, r²SCAN single point with electric field gradients, 2 runs (4 atoms, spin-polarised): 23 s (7,680 k-points) and 2.3 min (20,328 k-points) on 16 vCPUs.", "Our DFT code, r²SCAN single point (4 atoms, 4,056 k-points, spin-polarised): 2.4 min on 4 vCPUs (Intel Xeon).", "Together these used 52 vCPU-minutes."]}}